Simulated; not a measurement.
{"material": "amorphous Si₈₇B₁₃ oxynitride with 57% N", "family": "silicate glasses and oxynitrides", "design": {"base": "Si", "second": "B", "second_percent": 13, "third": null, "third_percent": 0, "fourth": null, "fourth_percent": 0, "nitrogen": 57}, "nominal_atomic_percent": {"B": 5.19, "N": 34.25, "O": 25.84, "Si": 34.72}, "method": "One cell of this glass, which learned potentials quenched from the melt and DFT then relaxed. One cell's values scatter about the glass's. Springs kept the hot anions from pairing. So fast a quench leaves more disorder than a real glass has, and the composition may really crystallise or unmix. VASP then calculated the cells in r²SCAN+rVV10 at one k-point, without spin. A cell counts as relaxed if no force is over 0.15 eV/Å. A learned potential proposes how the ions follow a strain or a field, and directions in which it slides are pinned. That can leave one cell's modulus a fifth too high. The moduli are Voigt's averages, an upper bound. Neighbours are counted within 1.32 times the cation's usual distance to its three nearest anions, and their means are over the cations. The mean bond length averages each kind of bond's median. The formation energy is from the elements' crystals and molecules, whose runs had their own cutoff and k-meshes, with no correction. The electrons' responses are plain r²SCAN's. The spectrum is of independent electrons on a finer mesh, with the empty bands raised by HSE06's shift. Tauc's line is fitted where α is 30,000 to 200,000 per cm, and no gap is given where it ends well below the cells' lowest transitions. The index is at 633 nm, from ε∞ in a finite field, with that spectrum's dispersion.", "check_against_measurements": {"summary": "Against measurements on dense films and bulk glasses of oxides and oxynitrides, this method's mean error, and its root-mean-square error in a change, were: density 1% low and 5% (45 cases); Young's modulus 18% low and 21% (29 cases); index 1% high and 3% (34 cases); dielectric constant κ 3% low and 37% (76 cases); Tauc gap 13% low and 23% (31 cases, and 1 with no value). Over amorphous materials of all sorts, they were 1% high and 2% for 50 bond lengths, and 1% high and 13% for 53 coordination numbers. No formation energy or thermal conductivity was compared.", "properties": {"density": {"bar": "met", "least_change_taken_as_resolved": "12%"}, "Young's modulus": {"bar": "missed, with an error in a change of 21% (23% among films), against a bar of 11% and 64% for predicting no change", "least_change_taken_as_resolved": "26%"}, "refractive index": {"bar": "missed, with an error in a change of 4.1% among films, against a bar of 3.5% and 19% for predicting no change", "least_change_taken_as_resolved": "7%"}, "dielectric constant κ": {"bar": "missed, with an error in a change of 37% (45% among films), against a bar of 15% and 90% for predicting no change", "least_change_taken_as_resolved": "57%"}, "Tauc gap": {"bar": "missed, with an error in a change of 23%, against a bar of 9% and 39% for predicting no change", "least_change_taken_as_resolved": "26%"}, "mean bond length": {"bar": "missed, with an error in a change of 2.7% among films, against a bar of 2% and 22% for predicting no change", "least_change_taken_as_resolved": "4%"}, "mean coordination number": {"bar": "missed, with an error in a change of 13% (15% among films), against a bar of 10% and 69% for predicting no change", "least_change_taken_as_resolved": "17%"}}}, "caution": "Some of these results are doubtful; see the notes after them.", "atoms_in_the_cell": {"B": 6, "N": 34, "O": 26, "Si": 34}, "density_g_per_cm3": 2.486, "youngs_modulus_gpa": 130.545, "mean_coordination": 3.85, "mean_bond_length_angstrom": 1.67, "formation_energy_ev_per_atom": -1.714, "static_dielectric_constant": 5.59, "refractive_index": 1.734, "tauc_gap_ev": 5.136, "bulk_modulus_gpa": 87.662, "shear_modulus_gpa": 52.143, "electronic_dielectric_constant": 2.942, "hse06_gap_between_levels_at_gamma_ev": 4.391, "failures": [], "structure_from_the_learned_potential": {"cubic_cell_side_angstrom": 10.856, "positions_angstrom": {"B": [[1.395, 0.018, 7.386], [8.48, 0.52, 4.999], [7.314, 6.634, 9.808], [2.678, 4.085, 2.544], [9.868, 4.453, 5.799], [5.237, 6.54, 6.2]], "N": [[1.997, 9.297, 0.3], [3.447, 10.841, 2.272], [8.53, 4.248, 5.25], [6.176, 1.61, 9.822], [5.549, 1.761, 2.526], [6.21, 10.383, 1.173], [1.901, 9.841, 8.347], [4.211, 10.757, 9.249], [9.897, 0.673, 4.647], [4.368, 5.961, 7.303], [8.552, 6.755, 10.345], [7.886, 1.686, 0.74], [2.495, 1.99, 9.284], [2.02, 1.097, 6.773], [10.514, 6.907, 0.954], [0.814, 7.312, 3.42], [0.153, 2.928, 9.503], [3.719, 7.926, 9.517], [7.416, 1.325, 4.489], [2.262, 6.379, 5.691], [8.845, 9.336, 0.365], [2.401, 6.686, 0.831], [6.181, 3.612, 5.238], [10.036, 3.982, 7.159], [6.117, 6.563, 9.397], [0.706, 10.185, 2.771], [2.038, 4.039, 7.565], [0.056, 5.416, 9.429], [1.893, 1.088, 0.57], [8.367, 0.122, 9.017], [10.514, 8.47, 9.393], [1.645, 5.054, 2.95], [8.423, 10.353, 6.086], [0.04, 0.075, 9.976]], "O": [[8.181, 1.929, 7.078], [4.349, 1.745, 0.542], [4.7, 1.399, 4.977], [3.686, 4.456, 1.632], [7.745, 8.031, 2.036], [3.77, 5.234, 9.864], [4.471, 2.294, 7.451], [9.754, 3.877, 0.896], [4.319, 8.463, 1.507], [3.614, 3.901, 5.614], [10.174, 1.655, 2.125], [10.789, 9.028, 5.156], [4.689, 7.286, 5.202], [8.514, 2.967, 9.366], [0.008, 10.669, 7.207], [2.806, 2.738, 2.898], [7.37, 4.402, 7.652], [3.775, 8.767, 6.96], [2.511, 8.922, 4.637], [6.189, 0.284, 7.382], [8.096, 3.331, 2.836], [8.661, 10.408, 2.723], [10.836, 5.122, 5.128], [5.583, 10.085, 3.679], [1.556, 4.243, 0.418], [6.565, 6.268, 6.055]], "Si": [[8.911, 7.674, 0.933], [0.951, 1.532, 10.015], [8.574, 3.321, 7.802], [10.135, 10.324, 5.85], [1.01, 8.902, 3.951], [7.12, 4.762, 6.098], [7.738, 9.684, 1.594], [6.147, 1.286, 0.846], [7.826, 0.355, 7.411], [3.303, 1.009, 10.329], [8.962, 2.654, 1.652], [5.297, 0.999, 8.519], [10.274, 6.868, 10.006], [0.052, 4.158, 10.661], [7.865, 1.585, 9.89], [4.797, 2.8, 5.77], [1.895, 10.531, 1.538], [0.999, 9.513, 9.725], [2.634, 2.327, 7.644], [1.071, 6.518, 1.928], [4.87, 9.852, 2.179], [9.499, 9.945, 9.805], [3.238, 7.891, 5.662], [3.49, 9.311, 8.473], [3.854, 1.686, 2.204], [5.865, 0.838, 3.952], [4.533, 6.425, 8.99], [3.206, 8.09, 0.327], [3.008, 5.1, 6.602], [7.62, 3.059, 4.364], [1.191, 5.911, 4.39], [0.466, 4.144, 8.266], [2.927, 5.144, 0.368], [10.106, 0.29, 3.003]]}}, "structure_relaxed_by_dft": {"cubic_cell_side_angstrom": 10.849, "positions_angstrom": {"B": [[1.41, 0.023, 7.368], [8.471, 0.516, 4.992], [7.316, 6.649, 9.778], [2.679, 4.078, 2.559], [9.864, 4.44, 5.794], [5.231, 6.538, 6.189]], "N": [[2.005, 9.3, 0.287], [3.447, 10.832, 2.254], [8.522, 4.235, 5.257], [6.166, 1.616, 9.808], [5.541, 1.752, 2.525], [6.204, 10.367, 1.177], [1.903, 9.841, 8.337], [4.222, 10.744, 9.245], [9.889, 0.682, 4.638], [4.361, 5.957, 7.294], [8.545, 6.726, 10.358], [7.87, 1.7, 0.741], [2.48, 1.954, 9.258], [2.049, 1.083, 6.736], [10.505, 6.898, 0.959], [0.799, 7.311, 3.419], [0.161, 2.931, 9.508], [3.712, 7.917, 9.506], [7.403, 1.316, 4.501], [2.249, 6.389, 5.698], [8.815, 9.31, 0.355], [2.402, 6.679, 0.832], [6.173, 3.606, 5.238], [10.025, 3.975, 7.158], [6.131, 6.616, 9.324], [0.704, 10.174, 2.769], [2.037, 4.026, 7.562], [0.064, 5.417, 9.422], [1.895, 1.1, 0.577], [8.357, 0.124, 9.012], [10.498, 8.463, 9.386], [1.664, 5.064, 2.957], [8.43, 10.347, 6.087], [0.034, 0.069, 9.987]], "O": [[8.15, 1.929, 7.084], [4.351, 1.738, 0.536], [4.682, 1.398, 4.973], [3.686, 4.43, 1.632], [7.746, 8.023, 2.063], [3.802, 5.233, 9.87], [4.474, 2.305, 7.445], [9.749, 3.885, 0.905], [4.306, 8.451, 1.514], [3.6, 3.904, 5.604], [10.176, 1.657, 2.105], [10.81, 9.041, 5.181], [4.681, 7.281, 5.185], [8.52, 2.969, 9.369], [0.01, 10.703, 7.214], [2.805, 2.731, 2.917], [7.349, 4.394, 7.654], [3.773, 8.766, 6.952], [2.524, 8.919, 4.607], [6.179, 0.278, 7.362], [8.102, 3.323, 2.844], [8.666, 10.411, 2.706], [10.837, 5.097, 5.12], [5.573, 10.074, 3.68], [1.554, 4.253, 0.425], [6.564, 6.27, 6.058]], "Si": [[8.9, 7.656, 0.949], [0.947, 1.527, 10.015], [8.561, 3.319, 7.803], [10.136, 10.341, 5.854], [1.007, 8.9, 3.95], [7.111, 4.762, 6.097], [7.729, 9.676, 1.595], [6.137, 1.28, 0.848], [7.818, 0.345, 7.402], [3.301, 0.993, 10.318], [8.955, 2.655, 1.647], [5.298, 0.994, 8.505], [10.263, 6.859, 10.002], [0.052, 4.163, 10.661], [7.851, 1.594, 9.886], [4.782, 2.802, 5.758], [1.893, 10.526, 1.535], [0.996, 9.504, 9.711], [2.631, 2.313, 7.622], [1.073, 6.513, 1.931], [4.864, 9.838, 2.18], [9.484, 9.941, 9.807], [3.235, 7.895, 5.652], [3.495, 9.31, 8.47], [3.846, 1.687, 2.201], [5.854, 0.835, 3.958], [4.538, 6.425, 8.974], [3.203, 8.081, 0.325], [2.998, 5.1, 6.603], [7.611, 3.052, 4.368], [1.185, 5.909, 4.394], [0.464, 4.138, 8.266], [2.939, 5.138, 0.374], [10.111, 0.299, 3.001]]}}, "notes_on_the_results": {"known_limit": "Over the 6 cells of amorphous Si₈₇B₁₃ oxynitride with 57% N, 3 of the 31 B atoms have only two neighbours. The learned potential's fast quench often leaves such atoms, so boron's coordination here, and the properties that depend on it, needn't be a real glass's."}, "run_times": ["melt and quench on the learned potential PET-MAD-S 1.6 (with VASP's single points, to correct its pressure), 6 runs (95 to 103 atoms): 4,357 to 8,003 s each on 4 vCPUs (AMD EPYC).", "r²SCAN+rVV10 relaxation in VASP, 6 runs (95 to 103 atoms): 191 to 452 s each on 16 vCPUs (AMD EPYC, Intel Xeon).", "r²SCAN response to a field in VASP, 4 runs (95 to 103 atoms): 375 to 876 s each on 16 vCPUs (AMD EPYC, Intel Xeon).", "r²SCAN+rVV10 force constants in VASP, 4 runs (95 to 103 atoms): 393 to 532 s each on 16 vCPUs (AMD EPYC, Intel Xeon).", "r²SCAN+rVV10 elastic constants in VASP, 6 runs (95 to 103 atoms): 580 to 1,029 s each on 16 vCPUs (AMD EPYC, Intel Xeon).", "HSE06 levels in VASP, 4 runs (95 to 103 atoms): 75 to 126 s each on 16 vCPUs (AMD EPYC, Intel Xeon).", "r²SCAN optical spectrum in VASP, 4 runs (95 to 103 atoms): 299 to 570 s each on 16 vCPUs (AMD EPYC, Intel Xeon).", "r²SCAN response to a field in VASP (again, by damped steps, as the Born charges had missed their sum rule) (103 atoms): 1,255 s on 16 vCPUs (Intel Xeon)."]}